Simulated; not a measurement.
{"formula": "In2GeS4", "space_group": "C2/m", "property": "dielectric response", "method": {"name": "r²SCAN perturbation theory, at 0 K", "program": "dft", "known_error": "In our tests against measurements, in r²SCAN, electronic permittivities of main-group and closed-shell compounds were typically 4% too high (65 crystals)."}, "notes": ["In our tests on crystals that have gaps under 1.5 eV and no Pb or Bi, the electronic permittivity was up to 40% off.", "The indices and the reflectance, at normal incidence, hold well below the gap and above the vibrations, and the polarisability is by Clausius and Mossotti's relation. A single permittivity is a mean over directions, and the single index and the reflectance follow from the mean electronic permittivity. The principal indices are listed lowest first, and the birefringence is their spread.", "Tensors have x along a and y in the plane of a and b, and a Born tensor is that of the atom at its site's listed position, with a row for each direction of the field. An element's sites are numbered in the structure's order.", "The listed frequencies are harmonic, at Γ and transverse, with each degenerate set given once, and a negative one is imaginary. Stability away from Γ wasn't calculated."], "caution": "Some of these results are doubtful; see the notes after them.", "structure": {"cell": {"a": 13.735, "b": 3.85, "c": 6.51, "beta": 114.57}, "sites": [["In", "4i", 0.2741, 0, 0.2865], ["Ge", "2a", 0, 0, 0], ["S", "4i", 0.1263, 0, 0.4474], ["S", "4i", 0.3612, 0, 0.007]], "relaxed_in": "r²SCAN", "starting_structure": "a calculated one from the Alexandria database"}, "values": {"static_permittivity": null, "electronic_permittivity": 10.2, "ionic_permittivity": null, "refractive_index": 3.19, "principal_refractive_indices": [2.966, 3.215, 3.374], "birefringence": 0.407, "reflectance_below_the_gap": 0.273, "electronic_polarisability_Å3_per_formula_unit": 28.2, "static_permittivity_tensor": null, "electronic_permittivity_tensor": [[10.7, 0, 1.13], [0, 10.3, 0], [1.13, 0, 9.46]], "born_charges_e": [{"site": "In", "mean": 3.79, "tensor": [[3.46, 0, -0.12], [0, 3.96, 0], [-0.01, 0, 3.96]]}, {"site": "Ge", "mean": 4.55, "tensor": [[4.96, 0, 1.44], [0, 4.8, 0], [1.18, 0, 3.9]]}, {"site": "S1", "mean": -2.44, "tensor": [[-1.48, 0, -0.52], [0, -2.12, 0], [-0.52, 0, -3.72]]}, {"site": "S2", "mean": -3.63, "tensor": [[-4.46, 0, -0.08], [0, -4.25, 0], [-0.05, 0, -2.19]]}], "infrared_active_frequencies_cm-1": [-79, -65, 69, 80, 149, 211, 231, 237, 279], "permittivity_that_each_adds": null, "other_optical_frequencies_cm-1": [69, 84, 156, 165, 198, 233, 256, 285, 306], "highest_polar_longitudinal_frequency_cm-1": 309}, "ground_state": {"method": "r²SCAN", "program": "dft", "energy_above_hull_meV_per_atom": 80, "magnetic_order": "none"}, "notes_on_the_results": {"notes": ["The least direct gap is only 1.34 eV in r²SCAN, whose gaps are usually too narrow, so the electronic permittivity and the figures that grow with it may be too large. In our tests r²SCAN's ε∞ was 7% above measurement in GaAs, but 29% in Cu₂O, whose band edge has d states.", "The static permittivity is too unsure to count as a result. A vibration at Γ is imaginary, at 79i cm⁻¹, so in r²SCAN the crystal would distort, unless zero-point motion or heat holds it. The ions' response holds only at a minimum. Moving the atoms along the vibration at 79i cm⁻¹ would lower the space group to Cm. From the electrons and the real vibrations alone, the static permittivity would be 34.0 along b, and from 17.9 to 36.1 in the plane of a and c, with a mean of 29.3. That leaves out a polar vibration that came out imaginary or at zero, so a real crystal's value may be far higher for a field along that vibration's dipole.", "The lowest optical vibration's kinetic energy is 71% S and 21% Ge, and the highest one's 96% S.", "By site, the lowest vibration's kinetic energy is 68% S2 and 21% Ge.", "The structure's symmetry forbids piezoelectricity.", "The remaining notes are on the crystal's structure and ground state.", "Another structure of this formula, one built by analogy with a form of PbIn₂S₄, in space group Pnma, lies 38 meV per atom below the crystal.", "At its size, the gap in r²SCAN is typically 20 to 40% too narrow, by our tests, and can be under half the real one."]}, "run_times": {"this_property": ["r²SCAN DFPT Γ-point phonons, permittivity and Born charges with their ground state (7 atoms, 144 k-points, 576-point k-mesh for the density and further k-points of its own for the field's response): 58 s on 16 vCPUs (AMD EPYC)."]}}